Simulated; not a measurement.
{"formula": "TbScO3", "space_group": "Pnma", "property": "relaxed structure and ground state", "method": {"name": "vdW-DF2", "program": "VASP 6.6.1", "in_general": "The crystal is relaxed with density functional theory in VASP, a plane-wave PAW code, using vdW-DF2, a nonlocal van der Waals functional, with spin. DFT starts from a learned potential's guess (PET-MAD or PET-OMat) where that lies near the starting structure, and from the starting structure too where the guess goes far. A few collinear magnetic orders are tried wherever a moment survives, and the relaxation keeps the starting symmetry unless such an order lowers it. All this is at 0 K, for perfectly ordered crystals, without zero-point energy, spin–orbit coupling or a Hubbard U. VASP gives the energies, forces and stresses, and our own optimiser moves the atoms and the cell, with the stress corrected for the finite cutoff.", "caveats": ["Holding 4f in the core can leave false steps in formation energy against La and Lu, which keep it in the valence. We haven't measured them in vdW-DF2. A frozen 4f shell overstates the lanthanides' contraction. In our r²SCAN tests against measured cells, insulators' volumes were typically 2% too large with Pr or Nd and 1 to 2% too small with Dy to Tm, against 0.5% too large with Y, La or Lu.", "Tb's filled 4f level can really lie above the anions' bands, and narrow the gap greatly. Tb₂O₃'s measured optical gap is 3.8 eV (quoted by Gillen et al., arXiv:1208.0503), while in our test HSE06 gave 5.1 with that shell frozen.", "Our PAW files hold the 4f electrons of Tb in the core, as those of a trivalent ion, so its 4f moments and levels are left out unless a method treats that shell by name."]}, "notes": ["Tb is calculated as trivalent, with its 4f electrons held in the core, so their moment and levels are left out."], "structure": {"cell": {"a": 5.843, "b": 8.097, "c": 5.551}, "sites": [["Tb", "4c", 0.0615, 0.25, 0.4817], ["Sc", "4a", 0, 0, 0], ["O", "4c", 0.4464, 0.25, 0.6261], ["O", "8d", 0.1947, 0.5657, 0.692]], "relaxed_in": "vdW-DF2", "starting_structure": "a measured one from the Crystallography Open Database", "before_relaxation": {"space_group": "Pnma", "cell": {"a": 5.729, "b": 7.917, "c": 5.465}, "sites": [["Tb", "4c", 0.0595, 0.25, 0.4836], ["Sc", "4a", 0, 0, 0], ["O", "4c", 0.4449, 0.25, 0.6202], ["O", "8d", 0.2007, 0.5564, 0.6918]]}}, "values": {"volume_Å3_per_atom": 13.13, "density_g_per_cm3": 6.37, "formation_energy_eV_per_atom": -3.89, "band_gap_eV": 4.34, "least_direct_gap_eV": 4.34, "magnetic_order_without_4f_moments": "none"}, "measured": ["Measured at an unlisted temperature: a = 5.729 Å, b = 7.917 Å and c = 5.465 Å (Liferovich and Mitchell, Journal of Solid State Chemistry 177, 2188, 2004; COD 1534045). The relaxed volume is 6.0% larger. In the measured cell, the relaxed fractional coordinates put every atom within 0.09 Å of its measured place."], "notes_on_the_results": {"notes": ["Relaxed TbScO₃: space group Pnma, 20 atoms in the primitive cell, 13.13 Å³ per atom, 6.37 g/cm³", "Neighbours: Tb has 8 O at 2.28 to 2.92 Å [1 more O at 3.44 Å]. Sc has 6 O (2 at 2.12, 2 at 2.14 and 2 at 2.16 Å) [ScO₆ octahedron]. O1 has 2 Sc at 2.16 Å and 2 Tb at 2.28 and 2.39 Å. O2 has 2 Sc at 2.12 and 2.14 Å and 3 Tb (1 at 2.32, 1 at 2.62 and 1 at 2.92 Å). The shortest Tb–Sc distance is 3.27 Å and Tb–Tb 3.89 Å.", "Formation energy: −3.890 eV per atom, from hcp Tb (space group P6_3/mmc), hcp Sc (space group P6_3/mmc) and O₂ molecules.", "Holding 4f in the core can leave false steps in formation energy against La and Lu, which keep it in the valence. We haven't measured them in vdW-DF2. A frozen 4f shell overstates the lanthanides' contraction. In our r²SCAN tests against measured cells, insulators' volumes were typically 2% too large with Pr or Nd and 1 to 2% too small with Dy to Tm, against 0.5% too large with Y, La or Lu. Tb's filled 4f level can really lie above the anions' bands, and narrow the gap greatly. Tb₂O₃'s measured optical gap is 3.8 eV (quoted by Gillen et al., arXiv:1208.0503), while in our test HSE06 gave 5.1 with that shell frozen.", "Magnetism: no moments survive from a start with parallel spins. Tb's 4f moment is left out, since its 4f electrons are held in the core.", "Band gap (vdW-DF2): 4.34 eV, direct, at Γ."]}, "run_times": {"this_calculation": ["VASP, vdW-DF2 single point, 2 runs (20 atoms): 1.7 min (24 k-points, spin-polarised, light settings) and 1.7 min (90 k-points) on 32 vCPUs (Intel Xeon).", "The learned potential PET-OMat, finite-difference Hessian to precondition DFT's relaxation (20 atoms): 13 s on 4 vCPUs (AMD EPYC).", "VASP, vdW-DF2 relaxation (20 atoms, 24 k-points, 3 steps): 4.0 min on 32 vCPUs (AMD EPYC).", "VASP, vdW-DF2 single point with band energies (20 atoms, 36 k-points, bands at 76 k-points): 3.7 min on 32 vCPUs (Intel Xeon).", "Together these used 5.9 vCPU-hours."]}}